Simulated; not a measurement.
{"formula": "CaLaPtAu", "space_group": "F-43m", "property": "orbital make-up of the electronic states", "method": {"name": "r²SCAN, with Löwdin's projections of the states", "program": "our DFT code", "known_error": "In our tests on 61 crystals, our DFT code and VASP agreed within 0.05 eV on a centre and 1 point on a share nine times in ten, but another choice of orbitals often changes a share by 10 to 60% of itself, and typically moves a centre by 0.1 eV, or by 0.3 for an early metal's d and 0.7 for a metal's p."}, "notes": ["Our DFT code projects the states on free atoms' orbitals, made orthogonal by Löwdin's method, and our own script averages over energy, so counts and shares are approximate.", "A shell's centre is the mean energy of the middle 80% of its filled states, over all its element's atoms, and its marks are the means around their 10% and 90% points. Its count includes its share of the bonds, so a formally empty shell has one too.", "Energies are from the Fermi level, and states are counted down to −12 eV, or −17 for La 5d. A shell may have gaps between its marks, so its centre is a mean and needn't be a level. Weight in a distant band can pull a mark far out, and the centre too.", "Densities of states are of both spins, and are converged to about 5%, except beside narrow peaks and in dips. Those at the Fermi level are averaged over about 0.1 eV, so beside a steep edge they take in its tail.", "The rest of the states lies in shells that aren't named, such as most elements' outer s, or in no orbital, as between the atoms. Most metals' empty p shells aren't projected on, so their neighbours' counts and shares take in part of that weight.", "The empty d shell of Ca is projected on for the shares, and not for the counts.", "The d shells of Ca and La are wide enough to take in part of the neighbours' states, so their weight in the filled states and at the Fermi level can be too high.", "The f shell of La is empty in the free atom, so its count is mixed in from other states, and its weight in the filled states and at the Fermi level depends much on the projection.", "These states are calculated without spin–orbit coupling, which would split Au 5d and Pt 5d."], "values": {"filled_shells": {"La 5d": {"electrons_per_atom": 2.5, "centre_eV": -2.64, "lower_mark_eV": -5.2, "upper_mark_eV": -0.2}, "La 4f": {"electrons_per_atom": 0.2, "centre_eV": -2.63, "lower_mark_eV": -5.0, "upper_mark_eV": -0.2}, "Pt 5d": {"electrons_per_atom": 9.2, "centre_eV": -2.95, "lower_mark_eV": -3.7, "upper_mark_eV": -2.3}, "Au 5d": {"electrons_per_atom": 9.7, "centre_eV": -4.97, "lower_mark_eV": -5.3, "upper_mark_eV": -4.2}}, "states_at_the_fermi_level_per_eV_per_atom": 0.58, "mean_states_per_eV_per_atom_in_ranges_from_the_fermi_level": {"−1.5 to 0 eV": 0.33, "−0.3 to 0 eV": 0.6, "0 to 0.3 eV": 0.53, "0 to 1.5 eV": 0.63}, "shares_at_the_fermi_level_percent": {"La 5d": 44, "Ca 3d": 12, "Pt 5d": 8, "La 4f": 4, "Au 5d": 3, "the rest": 29}, "states_at_the_fermi_level_per_eV_per_atom_of_its_element": {"Ca 3d": 0.28, "La 5d": 1.03, "La 4f": 0.082, "Pt 5d": 0.19, "Au 5d": 0.078}}, "structure": {"cell": {"a": 7.259}, "sites": [["Ca", "4a", 0, 0, 0], ["La", "4b", 0.5, 0.5, 0.5], ["Pt", "4c", 0.25, 0.25, 0.25], ["Au", "4d", 0.75, 0.75, 0.75]], "relaxed_in": "r²SCAN", "starting_structure": "a calculated one from the Alexandria database"}, "ground_state": {"method": "r²SCAN", "program": "our DFT code", "energy_above_hull_meV_per_atom": 91, "magnetic_order": "none"}, "notes_on_the_results": {"notes": ["Within 1.5 eV of the Fermi level the density of states, per eV and atom and averaged over about 0.1 eV, is highest (0.80) at the upper end of that range. Within 1.5 eV of the Fermi level it is lowest (0.068) at the lower end of that range."]}, "run_times": {"this_property": ["Our DFT code, r²SCAN single point with density of states, 2 runs (4 atoms, 9×9×9 k-mesh, 16×16×16 k-mesh for the density of states): 22 to 39 s each on 4 vCPUs (Intel Xeon).", "Of these, the runs added for the analysis of the shells (methods run: r²SCAN) used 2.6 vCPU-minutes.", "Of these, the runs added for the analysis of the Fermi level (methods run: r²SCAN) used 88 vCPU-seconds.", "A calculation may also rest on runs that weren't added for it."]}}